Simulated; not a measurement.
{"material": "amorphous SiO₂/largely crystalline HfO₂ with an oxide layer of 75% W and 25% Mo", "family": "dipole layers between amorphous silica and largely crystalline hafnia", "design": {"dopant": "W", "codopant": "Mo", "share": 25}, "added_cations_1e14_per_cm2": {"Mo": 1.81, "W": 5.44}, "method": "Learned potentials made this structure. NEP89 quenched the two films, and PET-MAD relaxed them, and then, with every mass set to 25 u, melted the middle of the stack at 5000 K, held it at 3200 K for 4.5 ps, cooled it to 1400 K in 9 ps and then to 100 K, and relaxed it. r²SCAN at 500 eV (PAW, Γ point, dipole correction) then relaxed it for up to 12 steps, towards 0.12 eV/Å. Atoms tagged 0 stayed where the potentials put them, and those tagged 2 moved as one body. The undoped stacks' and crystalline oxides' values were calculated beforehand in the DFT code, with the same PAW files. A threshold shift is the vacuum step of a blank, which is the same stack with a layer of HfO₂, less this stack's.", "check_against_measurements": "This method missed its check: for six elements, differences between mean shifts were 0.32 V off, where 0.25 was allowed and predicting no change gives 0.44. That supports a large change's direction, and not its size. The other quantities are unchecked. No measured shift was compared for Mo. No measured shift was compared for W.", "limits": "There is no silicon channel, gate metal or fixed charge, and the layer was put at the interface by hand. The potentials have no explicit long-range electrostatics. PET-MAD's energies favour large dipoles more than r²SCAN's do, so it probably exaggerates differences between layers. The slab's free faces can set its gap. The melt's height is fixed by an assumed volume for each oxide, which the added thickness mostly repeats.", "note": "This is one small glass. Its step scatters from glass to glass by 0.6 to 1.2 V, depending on the layer, so only the mean of many is a prediction. A state's shares are as the DFT code divides it among the atoms, and another division would give other shares.", "zero_of_the_shifts": "The blank only adds HfO₂ to HfO₂, which should shift nothing, yet its vacuum step lies 0.26 ± 0.05 V from that of the stack with no layer, for an unknown cause. So the zero of these shifts is unsure by about that much, and those from the blank were mostly more negative than the measured ones. This layer's mean shift is negative from the blank and positive from the stack with no layer, so the calculation doesn't show which way it moves a threshold.", "threshold_shift_of_all_cells_V": {"mean": -0.197, "standard_error": 0.074, "cells": 125, "mean_from_the_stack_with_no_layer": 0.069}, "r2SCAN": {"vacuum_step_hafnia_less_silica_eV": -0.935, "slab_gap_eV": 2.361, "highest_filled_state_shares": {"O": 0.95, "Si": 0.0, "Hf": 0.05, "W": 0.0, "Mo": 0.0}, "lowest_empty_state_shares": {"O": 0.38, "Si": 0.01, "Hf": 0.02, "W": 0.09, "Mo": 0.52}, "threshold_shift_V": -0.673, "largest_force_left_eV_per_angstrom": 0.112, "dopants": {"Mo": {"effective_coordination_number": 4.43, "oxygen_bond_angstrom": 1.821, "share_of_its_oxygens_on_Si": 0.22, "share_of_its_oxygens_on_Hf": 0.11}, "W": {"effective_coordination_number": 4.43, "oxygen_bond_angstrom": 1.839, "share_of_its_oxygens_on_Si": 0.16, "share_of_its_oxygens_on_Hf": 0.32}}, "Si_O_Si_bridges": 45, "oxygens_on_one_Si": 6, "O_O_bonds": 0}, "structure_from_the_learned_potentials": {"cell_angstrom": [10.5, 10.5, 31.0], "elements": "O O O Si O Si O Si O O O Si Si O Si O Si O O Si O O O Si Si O O O Si Si O Si O Si O Si O Si O Si O O Si O Si O O O O Si O O O O O O O O O O Si O Si O Si O O O O O Si O Hf Hf O Hf O O O O O O Hf O Hf Hf O Hf O Hf O O O O O Hf Hf Hf O O Hf O Hf O O O O Hf Hf O O O Hf O O O Hf O O Hf O O O Hf O O O O O O Hf O Hf O O O Hf O O Hf O O Hf O O W O O O O O W O O W O W O O O O W O O O O O O Mo O O W O Mo O O", "tags": "11101001101000111110100100000011100101010110010010110101001111001000111022211212212212111122111211121212112121212212112221222121211121221212122111111111111111111111111111111111", "positions_angstrom": [[2.403, 5.791, 10.009], [4.099, 1.894, 11.995], [4.488, 0.309, 9.948], [3.048, 6.274, 8.618], [5.773, 5.993, 10.054], [3.704, 4.766, 6.153], [3.866, 1.414, 7.663], [4.464, 0.353, 11.574], [5.24, 5.725, 14.054], [5.513, 8.206, 5.538], [6.842, 4.951, 12.172], [8.765, 9.824, 6.471], [5.03, 0.634, 8.48], [2.208, 0.648, 5.714], [2.19, 8.892, 11.642], [5.921, 10.205, 12.02], [5.661, 7.32, 9.163], [8.374, 8.877, 11.697], [8.541, 1.687, 10.028], [8.962, 6.721, 6.662], [0.639, 8.946, 12.198], [8.94, 5.704, 7.942], [10.147, 10.12, 5.626], [2.359, 5.856, 11.624], [7.987, 1.631, 8.457], [7.657, 6.452, 5.691], [0.04, 3.918, 9.099], [5.44, 9.821, 7.589], [5.764, 9.775, 5.982], [8.961, 4.293, 8.738], [3.296, 9.928, 12.234], [6.759, 8.849, 11.632], [1.03, 1.356, 9.16], [3.611, 1.467, 6.063], [2.461, 5.691, 5.55], [10.479, 5.82, 13.617], [8.666, 0.412, 7.661], [9.333, 1.938, 11.426], [1.766, 6.825, 7.797], [0.966, 10.236, 9.25], [6.324, 6.992, 7.736], [7.892, 4.388, 9.948], [3.817, 3.305, 11.193], [6.371, 1.542, 8.53], [6.106, 6.777, 6.13], [9.561, 0.557, 12.22], [8.414, 3.063, 7.808], [5.112, 5.533, 5.727], [2.077, 9.396, 10.09], [1.471, 6.856, 6.188], [6.308, 8.473, 10.103], [10.07, 9.787, 9.95], [4.819, 0.511, 5.386], [3.357, 4.618, 12.079], [8.879, 8.308, 7.067], [5.286, 3.56, 10.506], [3.632, 4.993, 7.773], [3.628, 3.132, 5.74], [2.791, 7.406, 11.933], [0.288, 2.624, 11.279], [9.797, 9.609, 11.542], [6.462, 7.673, 12.744], [1.202, 9.896, 6.133], [1.726, 8.403, 5.653], [6.457, 4.675, 10.638], [1.096, 9.805, 7.737], [4.09, 7.516, 8.816], [7.354, 10.024, 5.654], [8.609, 2.932, 12.498], [2.601, 3.121, 10.11], [1.026, 2.819, 9.857], [10.402, 6.494, 5.92], [4.004, 9.428, 25.18], [9.261, 9.423, 25.192], [5.151, 0.675, 25.614], [2.999, 9.364, 21.46], [1.601, 4.198, 21.955], [0.224, 2.423, 23.795], [9.337, 7.689, 21.74], [5.476, 5.927, 23.795], [5.147, 4.178, 25.609], [2.636, 7.394, 17.099], [4.0, 5.924, 25.179], [8.007, 2.423, 23.609], [5.514, 0.618, 20.39], [1.342, 0.675, 24.077], [6.806, 4.122, 21.95], [0.214, 7.626, 20.185], [1.808, 2.687, 16.55], [8.16, 5.939, 21.514], [0.227, 9.425, 23.797], [8.002, 5.927, 23.608], [1.613, 0.61, 21.821], [1.526, 5.899, 19.987], [4.029, 4.249, 21.304], [1.337, 7.674, 24.073], [5.603, 4.071, 20.131], [2.795, 2.39, 21.432], [6.849, 7.77, 21.904], [2.711, 0.68, 25.552], [0.503, 0.418, 19.929], [10.404, 7.669, 25.607], [2.876, 5.98, 21.48], [5.146, 7.675, 25.61], [4.161, 7.571, 21.598], [4.388, 9.455, 19.915], [7.965, 0.675, 25.57], [5.688, 7.824, 20.183], [4.001, 2.424, 25.182], [2.068, 0.681, 18.445], [2.75, 5.921, 23.59], [8.947, 3.151, 19.666], [1.338, 4.173, 24.074], [2.756, 9.436, 23.592], [9.867, 1.111, 18.265], [5.482, 9.428, 23.8], [8.154, 2.473, 21.52], [9.462, 5.932, 19.963], [2.707, 4.176, 25.548], [9.259, 2.421, 25.192], [0.222, 5.922, 23.792], [6.596, 2.349, 20.123], [7.961, 7.676, 25.565], [6.592, 4.176, 24.091], [10.404, 4.172, 25.609], [9.38, 4.174, 21.845], [2.754, 2.423, 23.591], [7.346, 1.947, 17.594], [2.708, 7.677, 25.542], [9.396, 0.878, 21.314], [8.315, 9.502, 21.445], [0.149, 3.957, 18.07], [9.256, 5.921, 25.191], [6.878, 0.671, 21.988], [7.961, 4.174, 25.565], [8.011, 9.433, 23.609], [0.213, 4.301, 20.294], [10.408, 0.672, 25.612], [1.587, 7.626, 21.952], [6.596, 0.676, 24.094], [4.115, 0.706, 21.794], [5.481, 2.425, 23.801], [6.591, 7.676, 24.092], [4.875, 6.218, 16.448], [0.873, 5.638, 12.246], [6.847, 6.09, 13.644], [0.788, 6.889, 14.554], [3.11, 4.123, 18.308], [1.256, 2.49, 20.09], [9.646, 9.36, 19.898], [7.262, 6.52, 15.52], [2.955, 2.123, 17.89], [9.557, 2.905, 16.088], [7.905, 1.487, 14.657], [3.619, 5.772, 17.652], [2.176, 5.167, 16.296], [6.756, 5.881, 17.183], [0.173, 7.599, 18.074], [1.634, 9.207, 20.016], [6.869, 9.534, 20.018], [6.518, 5.874, 20.261], [0.906, 7.545, 16.429], [4.288, 1.556, 17.007], [5.477, 4.719, 18.107], [6.786, 7.293, 18.222], [7.313, 4.129, 14.647], [4.056, 2.172, 19.684], [8.917, 6.136, 13.407], [8.575, 2.983, 14.353], [10.191, 5.839, 16.41], [8.005, 4.691, 17.573], [8.904, 2.552, 17.9], [10.496, 4.268, 14.363], [0.592, 4.298, 16.33], [4.04, 6.563, 19.229], [0.657, 9.159, 15.963]]}, "structure_after_r2SCAN": {"cell_angstrom": [10.5, 10.5, 31.0], "elements": "O O O Si O Si O Si O O O Si Si O Si O Si O O Si O O O Si Si O O O Si Si O Si O Si O Si O Si O Si O O Si O Si O O O O Si O O O O O O O O O O Si O Si O Si O O O O O Si O Hf Hf O Hf O O O O O O Hf O Hf Hf O Hf O Hf O O O O O Hf Hf Hf O O Hf O Hf O O O O Hf Hf O O O Hf O O O Hf O O Hf O O O Hf O O O O O O Hf O Hf O O O Hf O O Hf O O Hf O O W O O O O O W O O W O W O O O O W O O O O O O Mo O O W O Mo O O", "tags": "11101001101000111110100100000011100101010110010010110101001111001000111022211212212212111122111211121212112121212212112221222121211121221212122111111111111111111111111111111111", "positions_angstrom": [[2.387, 5.807, 10.018], [4.069, 1.902, 11.994], [4.464, 0.32, 9.939], [3.048, 6.274, 8.618], [5.761, 6.001, 10.031], [3.704, 4.766, 6.153], [3.866, 1.414, 7.663], [4.45, 0.37, 11.566], [5.049, 5.849, 13.873], [5.513, 8.206, 5.538], [6.813, 5.018, 12.15], [8.765, 9.824, 6.471], [5.03, 0.634, 8.48], [2.208, 0.648, 5.714], [2.172, 8.896, 11.652], [5.932, 10.268, 11.985], [5.659, 7.331, 9.157], [8.361, 8.909, 11.66], [8.529, 1.69, 10.026], [8.962, 6.721, 6.662], [0.626, 9.001, 12.213], [8.94, 5.704, 7.942], [10.147, 10.12, 5.626], [2.284, 5.845, 11.643], [7.987, 1.631, 8.457], [7.657, 6.452, 5.691], [0.04, 3.918, 9.099], [5.44, 9.821, 7.589], [5.764, 9.775, 5.982], [8.961, 4.293, 8.738], [3.308, 9.913, 12.222], [6.75, 8.9, 11.603], [1.038, 1.358, 9.162], [3.611, 1.467, 6.063], [2.461, 5.691, 5.55], [10.352, 5.792, 13.641], [8.666, 0.412, 7.661], [9.301, 1.961, 11.432], [1.766, 6.825, 7.797], [0.97, 10.239, 9.251], [6.324, 6.992, 7.736], [7.876, 4.389, 9.939], [3.789, 3.317, 11.203], [6.371, 1.542, 8.53], [6.106, 6.777, 6.13], [9.522, 0.586, 12.236], [8.414, 3.063, 7.808], [5.112, 5.533, 5.727], [2.067, 9.384, 10.092], [1.471, 6.856, 6.188], [6.298, 8.498, 10.083], [10.07, 9.822, 9.956], [4.819, 0.511, 5.386], [3.285, 4.607, 12.089], [8.879, 8.308, 7.067], [5.261, 3.581, 10.528], [3.632, 4.993, 7.773], [3.628, 3.132, 5.74], [2.709, 7.394, 11.961], [0.262, 2.627, 11.279], [9.784, 9.646, 11.545], [6.415, 7.757, 12.72], [1.202, 9.896, 6.133], [1.726, 8.403, 5.653], [6.441, 4.691, 10.631], [1.096, 9.805, 7.737], [4.09, 7.516, 8.816], [7.354, 10.024, 5.654], [8.532, 2.958, 12.465], [2.586, 3.126, 10.109], [1.016, 2.817, 9.862], [10.402, 6.494, 5.92], [3.379, 9.411, 25.215], [8.636, 9.406, 25.227], [4.526, 0.658, 25.649], [2.39, 9.349, 21.508], [0.986, 4.165, 21.996], [-0.401, 2.406, 23.831], [8.744, 7.691, 21.759], [4.851, 5.91, 23.83], [4.522, 4.161, 25.644], [2.488, 7.424, 17.171], [3.375, 5.907, 25.215], [7.382, 2.406, 23.644], [4.9, 0.589, 20.44], [0.717, 0.658, 24.113], [6.185, 4.102, 21.976], [-0.338, 7.618, 20.19], [1.356, 2.806, 16.579], [7.604, 5.942, 21.559], [-0.398, 9.408, 23.832], [7.377, 5.91, 23.644], [0.985, 0.607, 21.848], [0.955, 5.851, 20.044], [3.418, 4.204, 21.318], [0.711, 7.657, 24.109], [5.027, 4.112, 20.178], [2.169, 2.367, 21.479], [6.245, 7.771, 21.947], [2.085, 0.663, 25.588], [-0.12, 0.412, 19.93], [9.779, 7.652, 25.642], [2.284, 5.946, 21.528], [4.521, 7.658, 25.646], [3.558, 7.544, 21.64], [3.786, 9.424, 19.98], [7.34, 0.658, 25.606], [5.091, 7.796, 20.245], [3.376, 2.407, 25.217], [1.386, 0.671, 18.368], [2.124, 5.904, 23.626], [8.287, 3.186, 19.681], [0.713, 4.156, 24.11], [2.13, 9.419, 23.628], [9.223, 1.163, 18.296], [4.857, 9.411, 23.836], [7.522, 2.46, 21.541], [8.899, 5.935, 19.99], [2.082, 4.159, 25.584], [8.633, 2.404, 25.227], [-0.404, 5.905, 23.827], [5.948, 2.341, 20.138], [7.336, 7.659, 25.601], [5.967, 4.159, 24.126], [9.778, 4.155, 25.645], [8.77, 4.155, 21.874], [2.129, 2.406, 23.626], [6.75, 2.012, 17.528], [2.082, 7.66, 25.578], [8.767, 0.872, 21.298], [7.714, 9.486, 21.463], [-0.41, 3.965, 18.115], [8.631, 5.904, 25.226], [6.269, 0.657, 22.017], [7.335, 4.157, 25.6], [7.385, 9.416, 23.645], [-0.386, 4.284, 20.331], [9.783, 0.655, 25.648], [0.984, 7.61, 21.969], [5.971, 0.659, 24.13], [3.506, 0.689, 21.852], [4.856, 2.408, 23.837], [5.966, 7.659, 24.127], [4.489, 6.01, 16.337], [0.798, 5.602, 12.289], [6.694, 6.159, 13.62], [0.674, 6.816, 14.602], [2.707, 4.05, 18.359], [0.658, 2.476, 20.104], [9.049, 9.331, 19.893], [6.948, 6.57, 15.511], [2.42, 2.054, 17.949], [9.093, 2.937, 16.107], [7.58, 1.52, 14.536], [3.258, 5.674, 17.682], [1.704, 5.299, 16.502], [6.298, 5.884, 17.119], [-0.075, 7.553, 18.097], [1.047, 9.237, 20.053], [6.268, 9.51, 20.041], [5.984, 5.88, 20.311], [0.74, 7.47, 16.484], [3.708, 1.421, 17.048], [5.053, 4.704, 18.139], [6.273, 7.251, 18.201], [7.03, 4.171, 14.563], [3.387, 2.049, 19.716], [8.802, 6.172, 13.438], [8.29, 3.01, 14.307], [9.812, 5.889, 16.391], [7.53, 4.661, 17.525], [8.289, 2.622, 17.903], [10.254, 4.233, 14.405], [0.119, 4.302, 16.412], [3.554, 6.423, 19.324], [0.56, 9.08, 15.993]]}, "run_times": ["melt and quench of 2 cells with the learned potential PET-MAD, 64 runs (176 atoms): 2,081 to 5,469 s each on 4 vCPUs (AMD EPYC, Intel Xeon).", "r²SCAN relaxation, 127 runs (176 atoms): 154 to 815 s each on 16 vCPUs (AMD EPYC, Intel Xeon).", "HSE06 single point, 4 runs (176 atoms): 682 to 804 s each on 16 vCPUs (AMD EPYC, Intel Xeon)."]}